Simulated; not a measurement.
{"formula": "Rb4SmTm3Se8", "space_group": "R-3m", "property": "relaxed structure and formation energy", "method": {"name": "r²SCAN+rVV10", "program": "our DFT code"}, "notes": ["A learned potential took the relaxation's first steps, and DFT finished it. No distortion of lower symmetry was looked for, except any that an order of spins or orbitals brings, so the crystal may be unstable against one.", "The hull is built from a list of measured and predicted phases of these elements, in the same method. Most of those were relaxed by a learned potential and then loosely by DFT, which in a few left the potential's cell as it was.", "A label such as Rb1 counts that element's sites, in the structure's order.", "The formation energy is relative to bcc Rb, rhombohedral Sm, hcp Tm (taken without spin, though weak 5d moments would lower that metal by about 25 meV per atom in r²SCAN with 4f frozen) and trigonal Se.", "Our list of phases has no other structure of this formula, so none was compared.", "Sm and Tm are calculated as trivalent, with their 4f electrons held in the core, so those moments and levels are left out. Their PAW files are pslibrary's, regenerated with an added f projector that was set by agreement with VASP.", "Holding 4f in the core leaves false steps in formation energy from one lanthanide to the next. The energy above the hull mostly cancels these steps. A frozen 4f shell overstates the lanthanides' contraction. In our r²SCAN tests against measured cells, insulators' volumes were typically 2% too large with Pr or Nd and 1 to 2% too small with Dy to Tm, against 0.5% too large with Y, La or Lu. Sm's empty 4f level may really lie below the conduction band, and narrow the gap. Tm's empty 4f level may really lie below the conduction band, and narrow the gap.", "The gap in r²SCAN+rVV10 is usually too narrow, unless a real 4f level lies inside it."], "caution": "Some of these results are doubtful; see the notes after them.", "values": {"formation_energy_eV_per_atom": -2.027, "energy_above_hull_meV_per_atom": 4, "band_gap_eV": 2.24, "density_g_per_cm3": 5.7, "volume_Å3_per_atom": 29.72, "magnetic_order_without_4f_moments": "none", "dimensions_of_bonding": 3, "is_polar": false, "nearest_neighbours_Å": {"Tm–Se": 2.84, "Sm–Se": 2.91, "Rb–Se": 3.35}, "neighbours": {"Rb1": "6 Se at 3.35 Å", "Rb2": "6 Se at 3.41 Å [RbSe₆ octahedron, angles 75 to 105°]", "Sm": "6 Se at 2.91 Å [SmSe₆ octahedron, angles 86 to 94°]", "Tm": "6 Se (4 at 2.84 and 2 at 2.85 Å) [TmSe₆ octahedron, angles 86 to 94°]", "Se1": "3 Tm at 2.85 Å and 3 Rb at 3.41 Å", "Se2": "2 Tm at 2.84 Å, 1 Sm at 2.91 Å and 3 Rb (1 at 3.35 and 2 at 3.41 Å)"}, "lowest_mixture_of_other_formulas": [{"formula": "RbTmSe2", "space_group": "R-3m", "share_of_atoms": 0.75, "formation_energy_eV_per_atom": -2.028, "structure_is_by_analogy": true}, {"formula": "RbSmSe2", "space_group": "R-3m", "share_of_atoms": 0.25, "formation_energy_eV_per_atom": -2.035, "structure_is_from": "the Materials Project"}], "energy_above_that_mixture_meV_per_atom": 4}, "structure": {"cell": {"a": 8.341, "c": 23.673}, "sites": [["Rb", "3a", 0, 0, 0], ["Rb", "9e", 0.5, 0, 0], ["Sm", "3b", 0, 0, 0.5], ["Tm", "9d", 0.5, 0, 0.5], ["Se", "6c", 0, 0, 0.2313], ["Se", "18h", 0.1629, 0.8371, 0.101]], "relaxed_in": "r²SCAN+rVV10", "before_relaxation": {"source": "a calculated one from the Alexandria database", "space_group": "R-3m", "cell": {"a": 8.453, "c": 23.984}, "sites": [["Rb", "3a", 0, 0, 0], ["Rb", "9e", 0.5, 0, 0], ["Sm", "3b", 0, 0, 0.5], ["Tm", "9d", 0.5, 0, 0.5], ["Se", "6c", 0, 0, 0.2308], ["Se", "18h", 0.163, 0.837, 0.1016]]}}, "notes_on_the_results": {"notes": ["Through its 6 Se, Sm shares edges with 6 Tm. Through its 6 Se, Tm shares edges with 2 Sm and 4 Tm. That count leaves out Rb.", "No moments survive from a start with parallel spins.", "Whether the band gap is direct is left open, since the calculated cell is nearly 4 copies of a smaller one, whose bands it folds together."], "on_the_method": {"known_error": "On compounds with a large volume per atom in our tests, it missed measured formation enthalpies by 0.06 eV per atom and volumes by 1.7% on average. Its competing phases and elements may have used any of our builds. Put on one zero, their energies agreed within 0.13 meV per atom in nine of ten, but about one magnetic run in fifty ended in another state."}}, "run_times": {"relaxation_and_ground_state": ["The learned potential PET-OMat, first guess at the structure, which DFT may not use (16 atoms): 7 s on 4 vCPUs (Intel Xeon).", "Our DFT code, r²SCAN+rVV10 single point (16 atoms, 25 k-points, spin-polarised): 21 s on 4 vCPUs (Intel Xeon).", "Our DFT code, r²SCAN+rVV10 single point (16 atoms, 108 k-points): 12 s on 16 vCPUs (Intel Xeon).", "Our DFT code, r²SCAN+rVV10 relaxation (16 atoms, 25 k-points, 5 steps): 6 s on 16 vCPUs (AMD EPYC).", "Our DFT code, r²SCAN+rVV10 single point with band energies (16 atoms, 25 k-points, bands at 35 k-points): 9 s on 16 vCPUs (Intel Xeon).", "Our DFT code, r²SCAN+rVV10 single point with band energies (16 atoms, 25 k-points, bands at 3 k-points): 17 s on 4 vCPUs (Intel Xeon).", "Together these used 10 vCPU-minutes."]}}